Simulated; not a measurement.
{"formula": "ZnTa2N4", "space_group": "Fd-3m", "property": "Seebeck coefficient against doping and temperature", "of": {"carriers": "electrons"}, "method": {"name": "Boltzmann equation at a constant relaxation time, on r²SCAN's bands with spin–orbit coupling", "program": "The DFT code and BoltzTraP2 26.3.1", "known_error": "In our tests on 18 doped crystals with gaps under 1 eV in r²SCAN, it missed 76 measured coefficients by 24 μV/K in the median, and nine in ten by under 100."}, "notes": ["BoltzTraP2 interpolated the bands from 53 k-points that symmetry leaves distinct, and misses further points near the edges by about 1 meV.", "The undoped values hang on the gap, and the coefficient above all on the assumption that electrons and holes have the same relaxation time. At 300 K they hold only for a perfect crystal, since a real one's defects can outnumber so few carriers. At 300 K the coefficient can be tens of μV/K off, since the sums count no state over 18 kT from the Fermi level.", "Each mass is that of one parabolic band with as many electrons and the same conductivity or Seebeck coefficient. Those are of the electrons alone, and count the undoped crystal's own among them.", "While one sign of carrier conducts, the coefficient depends on how the relaxation time changes with energy, and not on its length. The second set of values has scattering in proportion to the density of states, which in doped crystals missed measurements by more, nearly always falling short, and sometimes had the wrong sign.", "Doping only moves the Fermi level in the static crystal's bands, which is crude at 10²¹ per cm³. Phonon drag and polarons are left out, and whether the crystal can be so doped or so heated isn't calculated."], "caution": "Some of these results are doubtful; see the notes after them.", "structure": {"origin_choice": 2, "cell": {"a": 8.728}, "sites": [["Zn", "8a", 0.125, 0.125, 0.125], ["Ta", "16d", 0.5, 0.5, 0.5], ["N", "32e", 0.2609, 0.2609, 0.2609]], "relaxed_in": "r²SCAN", "starting_structure": "a calculated one from the Alexandria database"}, "values": {"net_doping_per_cm3": [1e+18, 1e+19, 1e+20, 1e+21], "seebeck_coefficient_microvolt_per_K": {"300 K": [-366, -181, -57, null], "600 K": [-445, -269, -109, null], "900 K": [-227, -305, -154, null]}, "seebeck_coefficient_with_scattering_by_density_of_states_microvolt_per_K": {"300 K": [-309, -131, -25, null], "600 K": [-395, -209, -57, null], "900 K": [-327, -253, -89, null]}, "conductivity_over_relaxation_time_1e18_per_ohm_m_s": {"300 K": [0.11, 1.1, 8.9, null], "600 K": [0.1, 0.97, 8.4, null], "900 K": [0.33, 0.94, 7.9, null]}, "undoped_seebeck_coefficient_microvolt_per_K": {"300 K": -397, "600 K": -241, "900 K": -170}, "undoped_seebeck_coefficient_with_scattering_by_density_of_states_microvolt_per_K": {"300 K": -737, "600 K": -451, "900 K": -329}, "undoped_conductivity_over_relaxation_time_1e18_per_ohm_m_s": {"300 K": 3.8e-05, "600 K": 0.024, "900 K": 0.29}, "undoped_carriers_of_each_sign_per_cm3": {"300 K": 240000000000000.0, "600 K": 1.8e+17, "900 K": 2.5e+18}, "fermi_level_above_the_conduction_band_bottom_eV": {"300 K": [-0.04, 0.03, 0.18, null], "600 K": [-0.15, -0.02, 0.16, null], "900 K": [-0.19, -0.09, 0.13, null]}, "conductivity_mass_in_electron_masses": {"300 K": [0.25, 0.26, 0.32, null], "600 K": [0.28, 0.29, 0.33, null], "900 K": [0.32, 0.32, 0.36, null]}, "seebeck_mass_in_electron_masses": {"300 K": [0.37, 0.38, 0.42, null], "600 K": [0.39, 0.4, 0.43, null], "900 K": [0.42, 0.42, 0.46, null]}, "highest_power_factor_over_relaxation_time_1e10_W_per_m_K2_s": {"300 K": 3.7, "600 K": 10, "900 K": 19}, "doping_at_that_power_factor_per_cm3": {"300 K": 2e+19, "600 K": 7e+19, "900 K": 7e+20}, "seebeck_coefficient_at_that_power_factor_microvolt_per_K": {"300 K": -136, "600 K": -133, "900 K": -69}, "with_a_coefficient_of_at_least_100_microvolt_per_K": {"highest_power_factor_over_relaxation_time_1e10_W_per_m_K2_s": {"900 K": 19}, "doping_at_that_power_factor_per_cm3": {"900 K": 2e+20}, "seebeck_coefficient_at_that_power_factor_microvolt_per_K": {"900 K": -125}}, "gap_of_these_bands_eV": 0.55}, "ground_state": {"method": "r²SCAN", "program": "dft", "energy_above_hull_meV_per_atom": 30, "magnetic_order": "none"}, "notes_on_the_results": {"notes": ["The undoped crystal's own electrons and holes change the coefficient by 10 μV/K or more up to 10¹⁸ per cm³ at 600 K and up to 10¹⁹ at 900 K, and the second set's often at heavier doping and lower temperature too. Those values hang on the gap, and on giving electrons and holes the same relaxation time. r²SCAN usually makes a gap too narrow. HSE06 gives these bands a gap of 1.10 eV.", "The bands have a gap of 0.55 eV, against a gap of 0.56 eV without spin–orbit coupling.", "Within 0.3 eV of their bottom, the conduction bands have minima at Γ (one valley, shared by 2 bands).", "A null Seebeck coefficient at one doping is where the Fermi level would lie over 0.5 eV beyond the gap, which wasn't calculated.", "The highest power factor is sought among the dopings of 10¹⁷ to 10²¹ per cm³ that give the coefficient the carriers' own sign, and leave the Fermi level within 0.5 eV of the gap. At 900 K it is still rising at one of those limits. At 900 K its coefficient is under 100 μV/K in size, so the carriers' own conduction of heat would leave a poor thermoelectric.", "The remaining notes are on the crystal's structure and ground state.", "At its size, the gap in r²SCAN is typically 20 to 40% too narrow, by our tests, and can be under half the real one."]}, "run_times": {"this_property": ["r²SCAN+SOC single point with band energies, 3 runs (14 atoms, 5×5×5 k-mesh): from 8 s (bands at 10 k-points) to 13 s (bands at 51 k-points) on 16 vCPUs (AMD EPYC), summing to 30 s.", "BoltzTraP2, band interpolation and Boltzmann transport (14 atoms, 9 bands, 53 irreducible k-points): 5 s on 4 vCPUs (AMD EPYC).", "BoltzTraP2, band interpolation and search for valleys (14 atoms, 9 bands, 53 irreducible k-points): 3 s on 4 vCPUs (AMD EPYC).", "Together these used 8.5 vCPU-minutes."]}}